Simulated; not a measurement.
{"material": "amorphous Al₀.₇Y₀.₃O₁.₅ on monolayer MoTe₂", "family": "amorphous insulators on monolayer channels", "design": {"channel": "MoTe2", "host": "Al", "guest": "Y", "share": 0.3, "nitrogen": 0}, "what": "one periodic stack of amorphous Al₀.₇Y₀.₃O₁.₅ and monolayer MoTe₂, with two interfaces", "formula": "Al45Mo12Y19H8O100Te24", "method": "A stack is periodic, with one perfect trigonal prismatic sheet of 12 formula units between the two faces of a film of the insulator. The film was melted and quenched alone by the learned potential PET-MAD, with every mass set to 25 u, and four hydrogens on each face, which extra anions balance (two H₂O in an oxide). Restraints kept it within 21 Å, the anions apart, and each hydrogen on an anion near its face. That potential, with D3's dispersion, laid the sheet on the film and set the stack's height. Then r²SCAN+rVV10 relaxed its atoms for up to about eight steps at Γ, and r²SCAN at one other k-point lined up the sheet and the film's middle by the potentials at their atoms. The insulator's edges are medians over 6 cells of the glass alone, which PET-MAD quenched and r²SCAN relaxed. They are from PBE0 with 1/ε∞ of exact exchange, in one snapshot of PET-MAD's zero-point and 300 K vibrations. The sheet is cut from the 2H crystal, as r²SCAN+rVV10 relaxes that. Its edges are the free sheet's in HSE06, each moved as spin–orbit coupling moves r²SCAN's. The code is our DFT code, but for the crystal, the spin–orbit shifts and the glass's ε∞, which are VASP's.", "check_against_measurements": {"summary": "This method failed its check, against 20 barriers for holes by photoemission on MoS₂ and WS₂ of one or more layers. A change of insulator was 1.31 eV off (root mean square), where 0.5 was allowed and predicting no change gives 1.28. The values were 1.0 eV off, and the worst, one each of TiO₂ and ZnO, 2.5 eV. Three changes of channel on silica were 0.95 eV off, against 0.57. Six conduction edges by internal photoemission were from 0.4 eV too low to 1.4 eV too high. These figures are from before hydrogen was tethered to the anions in the melt. The channel's gap, which the barrier for electrons subtracts, is unchecked, as are the density, the permittivity and the bonds.", "properties": {}}, "caveats": ["The barriers rest on the dipoles of the film's faces, which the potential and the assumed amount of hydrogen set, and the standard errors leave that out. The potential feels no long-range field, and nothing keeps a film unpolarised. So a stack's barriers are for the film's middle, between faces whose own can differ by 2 eV. An insulator that is grown on a sheet may meet it quite differently, and its screening of the sheet's gap isn't included.", "A stack has a gap if r²SCAN gives it over 0.3 eV at its one k-point. The others are averaged in, and the mean is unsound if they are the majority.", "By our own rule, a cell is partly crystallised if its cations' strongest Bragg peak is over half a perfect crystal's. Glassy ones have 0.15 to 0.4 of it, and some lie between.", "The hybrid's gaps of these glasses can miss those of real films by about 2 eV either way. Silica's is 9.9 eV against a measured 8.9 (Afanas'ev and Stesmans, 2000).", "The quick quench leaves defects in some films, such as molecules of water, or silicon with under four anions."], "this_stack": {"electron_barrier_ev": 2.18, "hole_barrier_ev": 3.021, "r2scan_gap_at_one_k_point_ev": 1.482}, "mean_of_all_stacks": {"electron_barrier_ev": 2.07, "hole_barrier_ev": 3.133, "percent_with_a_gap": 100.0}, "partly_crystallised": false, "strongest_bragg_peak_of_the_cations": 0.127, "closest_pair_across_without_hydrogen": {"atoms": "Te–O", "angstrom": 2.92}, "hydrogens_on_no_anion": 0, "oxygens_with_two_or_more_hydrogens": 0, "quench_ps": 14.7, "structure_from_learned_potential": {"lattice_angstrom": [[12.271, 0.0, 0.0], [-6.135, 10.627, 0.0], [0.0, 0.0, 26.883]], "sites_fractional": [["Mo", 0.1883, 0.674, 0.0618], ["Te", 0.8533, 0.3403, 0.9961], ["Te", 0.854, 0.3417, 0.1303], ["Mo", 0.3526, 0.0065, 0.063], ["Te", 0.0203, 0.6739, 0.9955], ["Te", 0.0241, 0.6756, 0.1286], ["Mo", 0.1869, 0.175, 0.0632], ["Te", 0.852, 0.8404, 0.996], ["Te", 0.854, 0.8401, 0.1302], ["Mo", 0.3531, 0.5071, 0.0634], ["Te", 0.0199, 0.1738, 0.9966], ["Te", 0.0201, 0.1745, 0.1301], ["Mo", 0.5194, 0.8421, 0.0644], ["Te", 0.187, 0.5057, 0.9958], ["Te", 0.1864, 0.5081, 0.1298], ["Mo", 0.5162, 0.3375, 0.0628], ["Te", 0.1863, 0.0079, 0.9962], ["Te", 0.1853, 0.0065, 0.1295], ["Mo", 0.6866, 0.6758, 0.0634], ["Te", 0.3525, 0.3409, 0.9958], ["Te", 0.3526, 0.3404, 0.1303], ["Mo", 0.8536, 0.007, 0.0635], ["Te", 0.5187, 0.6767, 0.9978], ["Te", 0.5198, 0.6741, 0.1304], ["Mo", 0.6866, 0.175, 0.0636], ["Te", 0.355, 0.8415, 0.996], ["Te", 0.3508, 0.8395, 0.13], ["Mo", 0.8562, 0.5078, 0.0633], ["Te", 0.5192, 0.1729, 0.9961], ["Te", 0.5183, 0.173, 0.1299], ["Mo", 0.019, 0.8402, 0.0626], ["Te", 0.6877, 0.506, 0.9983], ["Te", 0.6838, 0.5048, 0.128], ["Mo", 0.0198, 0.3409, 0.0632], ["Te", 0.686, 0.0067, 0.9972], ["Te", 0.6877, 0.0086, 0.1306], ["O", 0.427, 0.992, 0.7722], ["Al", 0.4463, 0.7458, 0.82], ["Al", 0.533, 0.4808, 0.463], ["Al", 0.6445, 0.9852, 0.8335], ["O", 0.8899, 0.7383, 0.3166], ["Al", 0.2807, 0.6138, 0.5297], ["O", 0.3361, 0.9029, 0.601], ["O", 0.0157, 0.7479, 0.7628], ["Al", 0.1896, 0.5522, 0.4155], ["Y", 0.2609, 0.4614, 0.6453], ["O", 0.0293, 0.4211, 0.7992], ["O", 0.6193, 0.5115, 0.6491], ["Al", 0.1271, 0.5906, 0.3107], ["Y", 0.3812, 0.9841, 0.4147], ["O", 0.7041, 0.5985, 0.8302], ["Al", 0.1061, 0.0785, 0.5629], ["O", 0.6687, 0.6504, 0.5745], ["O", 0.2914, 0.8127, 0.7046], ["Al", 0.5213, 0.3948, 0.6041], ["O", 0.4482, 0.4619, 0.4051], ["Y", 0.0014, 0.9448, 0.6591], ["O", 0.386, 0.3905, 0.4952], ["O", 0.5712, 0.7418, 0.3722], ["Y", 0.5784, 0.1521, 0.6446], ["O", 0.8275, 0.5566, 0.5761], ["Al", 0.8931, 0.6219, 0.2769], ["Y", 0.4634, 0.8213, 0.6106], ["Al", 0.5369, 0.5464, 0.8462], ["Al", 0.6233, 0.0396, 0.3302], ["O", 0.8684, 0.2481, 0.4271], ["Al", 0.8894, 0.3168, 0.6573], ["O", 0.8156, 0.7712, 0.6455], ["O", 0.7498, 0.3317, 0.6748], ["O", 0.4369, 0.741, 0.5372], ["Al", 0.0562, 0.6898, 0.4445], ["O", 0.3008, 0.6497, 0.6465], ["O", 0.7464, 0.1202, 0.8699], ["O", 0.1654, 0.9519, 0.3434], ["O", 0.9556, 0.0213, 0.5926], ["Y", 0.3154, 0.2005, 0.6753], ["Y", 0.4266, 0.7448, 0.3208], ["O", 0.487, 0.2585, 0.637], ["Al", 0.0491, 0.8002, 0.339], ["Al", 0.3092, 0.0378, 0.7535], ["O", 0.874, 0.4877, 0.8632], ["O", 0.1608, 0.4036, 0.3955], ["O", 0.0887, 0.9574, 0.5241], ["Y", 0.7832, 0.0603, 0.7088], ["Y", 0.816, 0.2803, 0.8041], ["O", 0.5766, 0.1232, 0.4435], ["Y", 0.5222, 0.2021, 0.5042], ["O", 0.249, 0.6224, 0.2672], ["O", 0.379, 0.4066, 0.7044], ["O", 0.141, 0.2337, 0.7807], ["Al", 0.5194, 0.3161, 0.7879], ["Al", 0.3388, 0.3889, 0.3081], ["O", 0.1798, 0.6634, 0.5476], ["O", 0.3106, 0.6158, 0.4625], ["Y", 0.7664, 0.7903, 0.792], ["O", 0.5977, 0.872, 0.4534], ["O", 0.6315, 0.16, 0.5653], ["O", 0.258, 0.2583, 0.3492], ["O", 0.9016, 0.3547, 0.5907], ["O", 0.7961, 0.4073, 0.384], ["O", 0.2476, 0.4752, 0.5603], ["Al", 0.8179, 0.9704, 0.5583], ["Al", 0.7622, 0.451, 0.7129], ["Y", 0.2999, 0.4118, 0.7813], ["Al", 0.5461, 0.4977, 0.7075], ["O", 0.7013, 0.2042, 0.3221], ["O", 0.0267, 0.7573, 0.8568], ["O", 0.2053, 0.3909, 0.2855], ["O", 0.1796, 0.0793, 0.6205], ["O", 0.5891, 0.3841, 0.5498], ["O", 0.6432, 0.3216, 0.8229], ["O", 0.4683, 0.3573, 0.2982], ["Y", 0.9825, 0.5354, 0.5478], ["Al", 0.7892, 0.1985, 0.5757], ["O", 0.6813, 0.8902, 0.5957], ["O", 0.4701, 0.9329, 0.3537], ["O", 0.9814, 0.1876, 0.34], ["O", 0.4565, 0.399, 0.8176], ["O", 0.3917, 0.1496, 0.3802], ["Al", 0.2337, 0.1064, 0.3656], ["O", 0.5377, 0.7032, 0.656], ["O", 0.2321, 0.6484, 0.3626], ["O", 0.5557, 0.9682, 0.6778], ["O", 0.6371, 0.8358, 0.8291], ["O", 0.3646, 0.3705, 0.6038], ["O", 0.4792, 0.8993, 0.8499], ["Al", 0.8829, 0.1362, 0.3885], ["O", 0.5559, 0.6403, 0.4797], ["Al", 0.735, 0.4819, 0.521], ["O", 0.6692, 0.5602, 0.3649], ["Al", 0.29, 0.3603, 0.5456], ["O", 0.8576, 0.5921, 0.6794], ["O", 0.5921, 0.9277, 0.2797], ["O", 0.3544, 0.0326, 0.4946], ["O", 0.7148, 0.5818, 0.4812], ["Al", 0.8163, 0.6898, 0.3761], ["Al", 0.8296, 0.3634, 0.3246], ["O", 0.2134, 0.8083, 0.4452], ["O", 0.8421, 0.4814, 0.7716], ["Al", 0.2409, 0.6512, 0.7054], ["O", 0.1602, 0.2186, 0.5307], ["Y", 0.2504, 0.3034, 0.43], ["O", 0.9757, 0.9419, 0.8029], ["O", 0.8191, 0.4112, 0.4944], ["Al", 0.5392, 0.5852, 0.3634], ["Al", 0.0681, 0.8686, 0.8071], ["O", 0.7207, 0.8661, 0.7282], ["Al", 0.8752, 0.3939, 0.4351], ["O", 0.8656, 0.0293, 0.4364], ["O", 0.0026, 0.6966, 0.5028], ["O", 0.7841, 0.1541, 0.6395], ["O", 0.8158, 0.104, 0.5358], ["O", 0.4361, 0.5572, 0.3138], ["Al", 0.0532, 0.4134, 0.7332], ["O", 0.976, 0.7295, 0.3991], ["O", 0.1473, 0.0955, 0.4211], ["Al", 0.7012, 0.7007, 0.5121], ["O", 0.7237, 0.0152, 0.3715], ["O", 0.7003, 0.0772, 0.7793], ["O", 0.3926, 0.1998, 0.758], ["Al", 0.0613, 0.0796, 0.7617], ["O", 0.0063, 0.4286, 0.3214], ["O", 0.4251, 0.5953, 0.8296], ["Al", 0.0108, 0.6886, 0.7029], ["O", 0.1599, 0.0286, 0.7322], ["O", 0.0759, 0.5895, 0.7202], ["Al", 0.0926, 0.3415, 0.3326], ["O", 0.8073, 0.463, 0.2856], ["O", 0.6138, 0.4176, 0.7377], ["O", 0.9603, 0.0565, 0.7118], ["Y", 0.5787, 0.3323, 0.3725], ["Al", 0.7018, 0.8723, 0.4038], ["Y", 0.7119, 0.0762, 0.4661], ["O", 0.2305, 0.5124, 0.7325], ["O", 0.8785, 0.6653, 0.2173], ["Al", 0.2581, 0.8953, 0.6556], ["Al", 0.6751, 0.7559, 0.6198], ["Al", 0.4489, 0.9068, 0.7261], ["Al", 0.7533, 0.4861, 0.8239], ["Al", 0.342, 0.892, 0.8226], ["O", 0.5865, 0.6265, 0.7465], ["O", 0.057, 0.6835, 0.3009], ["O", 0.0598, 0.3867, 0.6665], ["O", 0.0402, 0.5327, 0.4386], ["Y", 0.0546, 0.607, 0.8092], ["O", 0.2341, 0.9493, 0.8133], ["Al", 0.7776, 0.617, 0.6243], ["O", 0.8042, 0.8077, 0.4068], ["O", 0.5428, 0.5483, 0.91], ["O", 0.8096, 0.8616, 0.5132], ["O", 0.5658, 0.3552, 0.4504], ["O", 0.3534, 0.0388, 0.687], ["Y", 0.205, 0.8642, 0.5265], ["Y", 0.9768, 0.9381, 0.4553], ["O", 0.0913, 0.8117, 0.6596], ["Al", 0.4807, 0.7266, 0.4754], ["Al", 0.5689, 0.745, 0.7183], ["O", 0.8927, 0.2784, 0.7279], ["O", 0.4607, 0.7757, 0.7513], ["O", 0.2718, 0.7268, 0.8169], ["H", 0.5333, 0.4126, 0.2756], ["H", 0.6571, 0.9375, 0.2572], ["H", 0.2461, 0.5395, 0.2647], ["H", 0.8207, 0.5904, 0.1995], ["H", 0.7459, 0.1211, 0.9057], ["H", 0.6242, 0.569, 0.9225], ["H", 0.0356, 0.7767, 0.8918], ["H", 0.8725, 0.4916, 0.899]]}, "structure_after_r2scan": {"lattice_angstrom": [[12.271, 0.0, 0.0], [-6.135, 10.627, 0.0], [0.0, 0.0, 26.883]], "sites_fractional": [["Mo", 0.205, 0.7071, 0.0623], ["Te", 0.8702, 0.3574, 0.9937], ["Te", 0.8709, 0.3585, 0.1343], ["Mo", 0.3862, 0.0238, 0.0634], ["Te", 0.0377, 0.6912, 0.9935], ["Te", 0.0413, 0.692, 0.1333], ["Mo", 0.2024, 0.2074, 0.0639], ["Te", 0.8695, 0.8571, 0.9931], ["Te", 0.8693, 0.8567, 0.1335], ["Mo", 0.387, 0.5239, 0.0628], ["Te", 0.0371, 0.1908, 0.9936], ["Te", 0.0353, 0.1901, 0.1338], ["Mo", 0.5201, 0.8431, 0.0642], ["Te", 0.2032, 0.5229, 0.0023], ["Te", 0.2035, 0.5236, 0.1236], ["Mo", 0.5164, 0.3378, 0.0626], ["Te", 0.2027, 0.024, 0.0031], ["Te", 0.2024, 0.0238, 0.1241], ["Mo", 0.7025, 0.7083, 0.0629], ["Te", 0.3673, 0.3558, 0.9928], ["Te", 0.3694, 0.3574, 0.1336], ["Mo", 0.8868, 0.0239, 0.0633], ["Te", 0.535, 0.6941, 0.9938], ["Te", 0.5365, 0.6913, 0.1333], ["Mo", 0.7032, 0.2092, 0.0638], ["Te", 0.3713, 0.8583, 0.9931], ["Te", 0.368, 0.8569, 0.1337], ["Mo", 0.889, 0.5244, 0.0639], ["Te", 0.5358, 0.1899, 0.993], ["Te", 0.5351, 0.1903, 0.1335], ["Mo", 0.019, 0.8394, 0.0636], ["Te", 0.7049, 0.5232, 0.0044], ["Te", 0.6993, 0.5207, 0.1216], ["Mo", 0.0193, 0.3406, 0.0634], ["Te", 0.7037, 0.0254, 0.0039], ["Te", 0.7042, 0.0254, 0.1246], ["O", 0.4202, 0.9854, 0.7718], ["Al", 0.4444, 0.7431, 0.8218], ["Al", 0.5296, 0.4777, 0.4626], ["Al", 0.6411, 0.9818, 0.8351], ["O", 0.8866, 0.7352, 0.3159], ["Al", 0.2768, 0.6096, 0.53], ["O", 0.3344, 0.9001, 0.601], ["O", 0.009, 0.7507, 0.7604], ["Al", 0.1863, 0.5496, 0.4151], ["Y", 0.2568, 0.4528, 0.6452], ["O", 0.024, 0.4145, 0.8005], ["O", 0.6146, 0.507, 0.6485], ["Al", 0.1241, 0.5877, 0.3099], ["Y", 0.3785, 0.9807, 0.4148], ["O", 0.7021, 0.596, 0.8306], ["Al", 0.1028, 0.0747, 0.5623], ["O", 0.6655, 0.6493, 0.5747], ["O", 0.2914, 0.8049, 0.7025], ["Al", 0.5175, 0.3883, 0.6041], ["O", 0.445, 0.4596, 0.4046], ["Y", 0.9979, 0.9405, 0.6581], ["O", 0.3827, 0.3863, 0.4947], ["O", 0.5673, 0.7398, 0.3723], ["Y", 0.5784, 0.1488, 0.6443], ["O", 0.824, 0.5534, 0.5761], ["Al", 0.8896, 0.6185, 0.2759], ["Y", 0.4568, 0.8152, 0.6115], ["Al", 0.5365, 0.5428, 0.8484], ["Al", 0.6197, 0.0366, 0.3299], ["O", 0.8653, 0.2454, 0.4273], ["Al", 0.889, 0.3119, 0.6596], ["O", 0.811, 0.7673, 0.646], ["O", 0.7494, 0.3267, 0.6772], ["O", 0.4329, 0.7365, 0.5375], ["Al", 0.0524, 0.6868, 0.4441], ["O", 0.2922, 0.6388, 0.645], ["O", 0.744, 0.1181, 0.8708], ["O", 0.1615, 0.9483, 0.3429], ["O", 0.9519, 0.0159, 0.5916], ["Y", 0.3122, 0.1963, 0.6752], ["Y", 0.424, 0.7435, 0.3199], ["O", 0.4852, 0.2536, 0.6377], ["Al", 0.0455, 0.7964, 0.3382], ["Al", 0.3057, 0.0356, 0.7542], ["O", 0.8737, 0.4838, 0.8633], ["O", 0.1577, 0.401, 0.3951], ["O", 0.0859, 0.9543, 0.5233], ["Y", 0.7741, 0.0518, 0.7091], ["Y", 0.8117, 0.2755, 0.8057], ["O", 0.5736, 0.1195, 0.4436], ["Y", 0.5191, 0.1987, 0.5037], ["O", 0.2466, 0.6222, 0.2662], ["O", 0.3769, 0.4027, 0.7038], ["O", 0.1286, 0.2472, 0.7683], ["Al", 0.5182, 0.3138, 0.7885], ["Al", 0.3355, 0.3867, 0.3083], ["O", 0.1763, 0.66, 0.5477], ["O", 0.3064, 0.6126, 0.4626], ["Y", 0.7666, 0.7898, 0.7943], ["O", 0.5945, 0.8695, 0.454], ["O", 0.6323, 0.1602, 0.5652], ["O", 0.2558, 0.2548, 0.3492], ["O", 0.9032, 0.3538, 0.5928], ["O", 0.7925, 0.4045, 0.3836], ["O", 0.2442, 0.4703, 0.5601], ["Al", 0.8134, 0.9671, 0.5584], ["Al", 0.7606, 0.4483, 0.7135], ["Y", 0.3045, 0.4144, 0.7808], ["Al", 0.5436, 0.4934, 0.7073], ["O", 0.6984, 0.2014, 0.3218], ["O", 0.0153, 0.7526, 0.8534], ["O", 0.2012, 0.3864, 0.2857], ["O", 0.1766, 0.0768, 0.62], ["O", 0.586, 0.38, 0.5497], ["O", 0.6423, 0.3199, 0.8233], ["O", 0.4652, 0.3557, 0.2981], ["Y", 0.9792, 0.5317, 0.5479], ["Al", 0.7901, 0.1985, 0.5762], ["O", 0.6771, 0.8876, 0.5962], ["O", 0.4668, 0.9297, 0.3538], ["O", 0.9773, 0.1849, 0.34], ["O", 0.4547, 0.3956, 0.819], ["O", 0.3886, 0.1456, 0.3802], ["Al", 0.2307, 0.1027, 0.3654], ["O", 0.5341, 0.7006, 0.6573], ["O", 0.2282, 0.6452, 0.3621], ["O", 0.5528, 0.9648, 0.6787], ["O", 0.6369, 0.8343, 0.8314], ["O", 0.361, 0.3636, 0.6031], ["O", 0.4751, 0.8961, 0.8503], ["Al", 0.8784, 0.133, 0.3883], ["O", 0.5518, 0.6368, 0.4795], ["Al", 0.7318, 0.4783, 0.521], ["O", 0.6656, 0.558, 0.3644], ["Al", 0.2866, 0.3558, 0.545], ["O", 0.8519, 0.5883, 0.6789], ["O", 0.587, 0.9251, 0.2791], ["O", 0.3523, 0.0282, 0.4949], ["O", 0.7104, 0.578, 0.4817], ["Al", 0.8129, 0.6871, 0.3753], ["Al", 0.8257, 0.3609, 0.324], ["O", 0.2092, 0.8055, 0.4449], ["O", 0.8402, 0.4813, 0.7721], ["Al", 0.228, 0.6401, 0.7031], ["O", 0.1561, 0.2145, 0.5301], ["Y", 0.2469, 0.2998, 0.4296], ["O", 0.9757, 0.949, 0.8023], ["O", 0.8155, 0.407, 0.4944], ["Al", 0.5358, 0.5835, 0.3631], ["Al", 0.0635, 0.8697, 0.8056], ["O", 0.718, 0.8595, 0.73], ["Al", 0.8716, 0.391, 0.4346], ["O", 0.862, 0.0264, 0.4362], ["O", 0.9987, 0.6928, 0.5025], ["O", 0.7818, 0.1506, 0.6397], ["O", 0.8146, 0.1025, 0.5361], ["O", 0.4328, 0.5554, 0.3135], ["Al", 0.0539, 0.384, 0.7377], ["O", 0.9718, 0.7249, 0.3984], ["O", 0.1442, 0.0922, 0.4208], ["Al", 0.6969, 0.6977, 0.5121], ["O", 0.7194, 0.0121, 0.3716], ["O", 0.6953, 0.0721, 0.7804], ["O", 0.39, 0.1975, 0.7591], ["Al", 0.0565, 0.0838, 0.7587], ["O", 0.0027, 0.426, 0.3208], ["O", 0.4256, 0.5935, 0.8324], ["Al", 0.0056, 0.6861, 0.702], ["O", 0.1583, 0.0324, 0.7326], ["O", 0.0701, 0.5894, 0.7191], ["Al", 0.0883, 0.3385, 0.3324], ["O", 0.8021, 0.4599, 0.2853], ["O", 0.6109, 0.4131, 0.7374], ["O", 0.9521, 0.049, 0.7091], ["Y", 0.5744, 0.3296, 0.3717], ["Al", 0.6983, 0.8697, 0.4039], ["Y", 0.7094, 0.074, 0.4666], ["O", 0.2271, 0.5091, 0.7337], ["O", 0.876, 0.6638, 0.2164], ["Al", 0.2558, 0.8907, 0.6557], ["Al", 0.6708, 0.7533, 0.6205], ["Al", 0.4452, 0.9001, 0.7268], ["Al", 0.753, 0.4846, 0.8251], ["Al", 0.3372, 0.8876, 0.8229], ["O", 0.5794, 0.6185, 0.7475], ["O", 0.0534, 0.6801, 0.2998], ["O", 0.0581, 0.3737, 0.6697], ["O", 0.0364, 0.5295, 0.4383], ["Y", 0.0507, 0.6029, 0.8065], ["O", 0.2291, 0.9455, 0.813], ["Al", 0.7724, 0.6135, 0.6237], ["O", 0.8005, 0.8047, 0.4062], ["O", 0.5466, 0.5411, 0.9121], ["O", 0.805, 0.8587, 0.5129], ["O", 0.5622, 0.3521, 0.4497], ["O", 0.3468, 0.0329, 0.6878], ["Y", 0.2015, 0.8609, 0.5264], ["Y", 0.9738, 0.9357, 0.4547], ["O", 0.089, 0.8087, 0.6585], ["Al", 0.4767, 0.7234, 0.4753], ["Al", 0.5659, 0.7395, 0.7199], ["O", 0.8883, 0.2649, 0.73], ["O", 0.4627, 0.7751, 0.7536], ["O", 0.2671, 0.7226, 0.8174], ["H", 0.5303, 0.4113, 0.2754], ["H", 0.6479, 0.9368, 0.2542], ["H", 0.2444, 0.5404, 0.2626], ["H", 0.7996, 0.5988, 0.2011], ["H", 0.7485, 0.1183, 0.9067], ["H", 0.6229, 0.5463, 0.9243], ["H", 0.0202, 0.7644, 0.8888], ["H", 0.8742, 0.4854, 0.8991]]}, "definitions": "The barrier for holes is the channel's valence edge less the insulator's, and that for electrons is the insulator's conduction edge less the channel's. By our own rule, the glass's valence edge passes over one filled level for every 20 anions, which in oxides usually puts it 0.2 to 0.7 eV under the highest, and with nitrogen can put it further. Its conduction edge passes over up to as many empty levels that are spread over fewer than ten atoms.", "run_times": ["r²SCAN and HSE06 on the channel in our DFT code, 2 runs (3 to 12 atoms): 17 to 235 s each on 16 vCPUs (AMD EPYC, Intel Xeon).", "melt, quench and vibrations of the glass with PET-MAD, 6 runs (115 atoms): 1,015 to 2,264 s each on 4 vCPUs (AMD EPYC, Intel Xeon).", "r²SCAN relaxation of the glass in our DFT code, 6 runs (115 atoms): 102 to 998 s each on 16 vCPUs (AMD EPYC, Intel Xeon).", "levels of the glass in our DFT code, once with HSE06 and twice with dielectric-dependent PBE0, 6 runs (115 atoms): 194 to 282 s each on 16 vCPUs (AMD EPYC, Intel Xeon).", "melt and quench of the film with PET-MAD, 16 runs (172 atoms): 1,478 to 4,420 s each on 4 vCPUs (AMD EPYC, Intel Xeon).", "relaxation of the sheet on the film with PET-MAD and D3, 16 runs (208 atoms): 349 to 1,325 s each on 4 vCPUs (AMD EPYC, Intel Xeon).", "r²SCAN+rVV10 relaxation of the stack in our DFT code, 16 runs (208 atoms): 93 to 242 s each on 16 vCPUs (AMD EPYC, Intel Xeon)."]}